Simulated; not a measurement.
{"formula": "Ca3Rh2Ga4", "space_group": "C2/m", "property": "electric field gradients and quadrupole couplings", "method": {"name": "r²SCAN", "program": "dft", "known_error": "In our tests on 74 crystals, 83 quadrupole couplings of various elements lay typically 10% from the measured ones, and within 25% four times in five, though small ones can be far off."}, "notes": ["The gradients are for atoms at rest. Vzz is the tensor's principal value of largest size. A coupling is the size of eQVzz/h, for the isotope's tabulated quadrupole moment Q (Stone, IAEA, INDC(NDS)-0833, 2021). A site's number counts its element's sites in the structure's order."], "caution": "Some of these results are doubtful; see the notes after them.", "structure": {"cell": {"a": 10.679, "b": 4.315, "c": 8.544, "beta": 106.55}, "sites": [["Ca", "2a", 0, 0, 0], ["Ca", "4i", 0.3844, 0, 0.6223], ["Rh", "4i", 0.3051, 0, 0.2289], ["Ga", "4i", 0.0994, 0, 0.642], ["Ga", "4i", 0.283, 0, 0.9291]], "relaxed_in": "r²SCAN", "starting_structure": "a calculated one from the Alexandria database"}, "values": {"sites": {"Ca1": {"Vzz_1e21_V_per_m2": -3.25, "asymmetry": 0.6, "isotope": "43Ca", "quadrupole_coupling_size_MHz": 3.21, "highest_NQR_line_MHz": 0.662}, "Ca2": {"Vzz_1e21_V_per_m2": -1.14, "asymmetry": 0.6, "isotope": "43Ca", "quadrupole_coupling_size_MHz": 1.12, "highest_NQR_line_MHz": 0.232}, "Rh": {"Vzz_1e21_V_per_m2": 5.25, "asymmetry": 0.05}, "Ga1": {"Vzz_1e21_V_per_m2": -10.4, "asymmetry": 0.65, "Vzz_axis": "along b", "isotope": "69Ga", "quadrupole_coupling_size_MHz": 42.9, "highest_NQR_line_MHz": 22.9}, "Ga2": {"Vzz_1e21_V_per_m2": 9.48, "asymmetry": 0.14, "Vzz_axis": "at 84° to its shortest bond (to Rh)", "isotope": "69Ga", "quadrupole_coupling_size_MHz": 39.2, "highest_NQR_line_MHz": 19.7}}}, "ground_state": {"method": "r²SCAN", "program": "dft", "energy_above_hull_meV_per_atom": 61, "magnetic_order": "none"}, "notes_on_the_results": {"notes": ["By Löwdin's projections, Ga1's p orbital along the axis of Vzz holds 0.90 electrons, and the two across it 0.76 each on average; Ga2's p orbital along the axis of Vzz holds 0.75 electrons, and the two across it 0.80 each on average. These counts move charge from anions to cations, so they compare only between sites with like neighbours, and to about 0.03 electron. In our tests an imbalance of under 0.2 electron followed the gradient poorly.", "At Ca1, Ca2 and Rh, a coarser mesh of k-points may change the gradient by up to a quarter, or by 0.04 × 10²¹ V/m² where it is small."]}, "run_times": {"this_property": ["r²SCAN single point with electric field gradients, 2 runs (9 atoms): 23 s (2,304 k-points) and 27 s (960 k-points) on 16 vCPUs.", "r²SCAN single point (9 atoms, 480 k-points): 10 s on 16 vCPUs (AMD EPYC).", "Together these used 16 vCPU-minutes."]}}